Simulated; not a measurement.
{"material": "amorphous Ge₄₄S₅₆", "nominal_atomic_percent": {"Ge": 44.0, "S": 56.0}, "how_its_cells_were_made": "A learned potential (a NEP) cooled 6 melts of about 100 atoms (starting temperature 1200 K) at 0.7 K/ps, under 0.3 GPa, and another, PET-MAD, annealed them. VASP, in r²SCAN+rVV10 without spin, then relaxed each glass's atoms and volume at 0 K. The melts were cooled under a load, which was chosen to bring six trial glasses near their measured densities. So fast a quench leaves more disorder than a real glass has, and the composition may really crystallise or unmix.", "cell": "Number 6 of 6. One cell's values scatter about the glass's.", "atoms_in_the_cell": {"Ge": 44, "S": 56}, "structure": {"method": "A learned potential's quench, last relaxed in r²SCAN+rVV10 by our DFT code.", "cubic_cell_side_angstrom": 13.674, "positions_angstrom": {"Ge": [[0.95, 0.33, 11.37], [13.54, 9.63, 8.0], [9.67, 0.18, 7.89], [2.9, 12.7, 12.2], [6.65, 7.48, 11.05], [9.71, 6.22, 11.18], [7.78, 4.09, 13.46], [10.24, 1.39, 5.6], [8.33, 5.89, 2.87], [13.18, 4.72, 11.61], [2.57, 2.82, 9.58], [1.73, 9.14, 3.7], [13.43, 4.62, 9.11], [4.69, 2.9, 6.7], [11.91, 8.42, 0.47], [9.41, 13.44, 10.98], [7.57, 9.05, 3.78], [11.68, 3.26, 7.95], [7.03, 1.16, 4.66], [0.76, 6.37, 1.5], [5.34, 5.29, 11.29], [3.66, 2.12, 4.53], [4.72, 10.08, 5.16], [13.57, 11.09, 12.46], [6.75, 5.54, 5.82], [8.73, 8.25, 7.94], [3.43, 3.4, 1.49], [2.0, 5.18, 12.2], [1.8, 12.42, 2.18], [10.4, 11.63, 8.93], [1.74, 11.69, 6.12], [9.81, 10.56, 1.25], [9.28, 12.41, 3.9], [6.11, 11.39, 11.99], [8.93, 4.28, 5.81], [13.34, 12.11, 0.99], [0.93, 2.87, 1.45], [7.26, 8.0, 5.98], [12.77, 6.88, 8.55], [1.73, 0.56, 4.03], [4.11, 9.16, 13.12], [13.56, 1.58, 13.24], [9.43, 1.5, 1.29], [10.36, 6.69, 8.85]], "S": [[13.1, 4.63, 1.46], [8.68, 4.22, 11.39], [5.4, 10.9, 0.31], [7.94, 0.41, 9.32], [9.78, 6.13, 4.54], [3.07, 13.52, 0.66], [12.08, 2.87, 12.16], [7.64, 12.79, 5.35], [11.27, 1.4, 9.03], [0.55, 7.23, 3.52], [1.86, 4.53, 8.37], [2.77, 5.6, 0.72], [1.84, 10.68, 8.06], [13.18, 12.41, 10.73], [5.37, 9.46, 10.95], [2.63, 10.27, 2.02], [9.76, 4.61, 8.07], [3.11, 4.09, 3.71], [8.26, 11.73, 12.12], [6.8, 2.15, 6.63], [11.2, 13.28, 4.51], [13.5, 8.49, 9.9], [13.35, 7.85, 6.63], [2.21, 10.55, 11.96], [11.9, 10.99, 7.35], [7.09, 7.01, 8.9], [2.89, 3.1, 11.81], [0.05, 1.74, 3.19], [8.84, 2.11, 3.73], [9.6, 10.17, 3.81], [4.45, 2.02, 8.75], [5.91, 5.23, 13.64], [3.27, 6.6, 11.15], [11.99, 2.86, 5.77], [5.89, 10.4, 3.31], [0.38, 10.62, 4.7], [4.74, 5.13, 6.78], [11.73, 6.34, 12.23], [8.63, 10.21, 8.97], [0.84, 0.03, 6.02], [4.81, 13.02, 11.1], [5.88, 9.53, 6.93], [8.72, 12.76, 1.76], [0.49, 7.97, 0.02], [5.32, 1.15, 3.29], [7.43, 1.92, 0.17], [0.96, 1.33, 9.38], [12.11, 10.62, 2.05], [7.92, 7.88, 1.93], [11.73, 9.87, 12.33], [9.37, 4.77, 1.23], [3.81, 12.1, 5.44], [12.02, 0.12, 0.39], [6.37, 5.11, 3.58], [3.31, 8.37, 5.04], [8.63, 7.93, 12.1]]}}, "density": {"method": "The volume that VASP's r²SCAN+rVV10 gave after the learned potential's quench.", "known_error": "It was about 4% under the measured density in 32 chalcogenide glasses and films.", "g_per_cm3": 3.24}, "thermal_conductivity": {"method": "Calculated by the harmonic theory of Allen and Feldman, in r²SCAN+rVV10 without spin, by our plane-wave PAW DFT code. That relaxed the cell's atoms again at its volume, to 0.003 eV/Å, and found its force constants by perturbation theory, at 300 eV and Γ. They were interpolated to 4×4×4 wavevectors, with the long-ranged forces of the Born charges. A mode's diffusivity sums its couplings to the others by the heat flux, and we gave that sum's delta function a Gaussian's standard deviation of 0.58 meV, which is four spacings of the lower half of the modes. The modes have Bose–Einstein statistics, and the structure is frozen at every temperature. Anharmonicity, the long free paths of sound waves, any electrons' heat and a film's interfaces are left out.", "known_error": "It usually reads low, and it failed its check on changes. For about 35 chalcogenide glasses and films at room temperature, it gave a median of about 0.75 of the measured value, and 0.6 to 1.15 for eight in ten. Most bulk selenides read about 0.7, as did Ge₂Sb₂Te₅, the best-measured film, while one laboratory's films and two Te-rich glasses mostly read high. It followed the changes among bulk Ge–Ga–Se glasses, but among like tellurides it did worse than assuming none. Other temperatures are unchecked, and many such glasses soften or crystallise below 600 K.", "at_300_k_w_per_m_k": 0.245, "along_x_y_and_z_at_300_k_w_per_m_k": [0.235, 0.289, 0.212], "by_temperature_w_per_m_k": {"100 K": 0.196, "150 K": 0.22, "200 K": 0.233, "250 K": 0.241, "300 K": 0.245, "400 K": 0.25, "500 K": 0.253, "600 K": 0.254}}, "dielectric_response": {"method": "Perturbation theory in r²SCAN+rVV10 by our DFT code, on one shifted k-point, with the ions' part from the harmonic modes at Γ. One soft mode can dominate that part in a cell.", "known_error": "These weren't checked against measurements, and defect levels in a quenched cell's gap can inflate them. In 99 chalcogenide cells the electronic constant was a median 6% above that of a method in VASP, and the static one 9%.", "electronic_dielectric_constant": 7.0, "static_dielectric_constant": 11.8, "mean_born_charges_e": {"Ge": 2.17, "S": -1.71}}, "run_times": ["r²SCAN+rVV10 relaxation, perturbation theory with a field and Allen–Feldman sums in our DFT code (100 atoms): 617 s on 16 vCPUs (AMD EPYC)."]}